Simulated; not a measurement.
{"formula": "BaSrAg2S2F2", "space_group": "P4mm", "property": "band gap under pressure", "method": {"name": "r²SCAN, from cells of slightly less and more volume with the shape and atoms relaxed, at 0 K", "program": "dft", "known_error": "In our tests of r²SCAN on nine mostly stiff crystals without moments, the gap's dE/d ln V was on average 1.0 eV from the measured one and its dE/dP 7 meV per GPa, though a soft crystal's error per GPa can be many times that."}, "notes": ["The remaining notes are on the crystal's structure and ground state.", "r²SCAN puts Cu's and Ag's filled d levels too high, so such a compound's gap is typically 0.6 to 1.1 eV too narrow, and can close."], "values": {"gap_slope_with_pressure_meV_per_GPa": 41.1, "gap_slope_with_log_volume_eV": -2.49, "least_direct_gap_slope_with_log_volume_eV": -2.49, "hydrostatic_bulk_modulus_GPa": 60.6}, "structure": {"cell": {"a": 4.155, "c": 9.253}, "sites": [["Ag", "2c", 0.5, 0, 0], ["Ba", "1a", 0, 0, 0.3447], ["Sr", "1b", 0.5, 0.5, 0.666], ["S", "1a", 0, 0, 0.8176], ["S", "1b", 0.5, 0.5, 0.1862], ["F", "2c", 0.5, 0, 0.5192]], "relaxed_in": "r²SCAN", "starting_structure": "a calculated one from the Open Quantum Materials Database"}, "ground_state": {"method": "r²SCAN", "program": "dft", "energy_above_hull_meV_per_atom": 6, "band_gap_eV": 1.77, "magnetic_order": "none"}, "notes_on_the_results": {"notes": ["With 2% less and more volume (steps of 0.02 in ln V), and the shape and atoms relaxed, the pressure changes by +1.27 and −1.16 GPa, which is a bulk modulus of 60.6 GPa. Each 1% of volume changes a by 0.27% and c by 0.46%.", "The r²SCAN gap changes by +50 meV when squeezed and by −50 meV when stretched, so dE/d ln V is −2.49 eV and dE/dP is 41.1 meV per GPa.", "The gap stays direct, so the least direct gap has nearly the same slope."]}, "run_times": {"this_property": ["r²SCAN relaxation in a fixed cell, 7 runs (8 atoms, 256 k-points): from 20 s (2 steps) to 38 s (4 steps) on 4 vCPUs (AMD EPYC), summing to 3.0 min.", "r²SCAN single point with band energies, 3 runs (8 atoms, 64 k-points): from 10 s (bands at 24 k-points) to 13 s (bands at 30 k-points) on 4 vCPUs (AMD EPYC), summing to 34 s.", "Together these used 14 vCPU-minutes."]}}